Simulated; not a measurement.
{"formula": "NbPd6Au5", "space_group": "Cmmm", "property": "orbital make-up of the electronic states", "method": {"name": "r²SCAN, with Löwdin's projections of the states", "program": "our DFT code", "known_error": "In our tests on 61 crystals, our DFT code and VASP agreed within 0.05 eV on a centre and 1 point on a share nine times in ten, but another choice of orbitals often changes a share by 10 to 60% of itself, and typically moves a centre by 0.1 eV, or by 0.3 for an early metal's d and 0.7 for a metal's p."}, "notes": ["Our DFT code projects the states on free atoms' orbitals, made orthogonal by Löwdin's method, and our own script averages over energy, so counts and shares are approximate.", "A shell's centre is the mean energy of the middle 80% of its filled states, over all its element's atoms, and its marks are the means around their 10% and 90% points. Its count includes its share of the bonds, so a formally empty shell has one too.", "Energies are from the Fermi level, and states are counted down to −12 eV, or −17 for Nb 4d. A shell may have gaps between its marks, so its centre is a mean and needn't be a level. Weight in a distant band can pull a mark far out, and the centre too.", "Densities of states are of both spins, and are converged to about 5%, except beside narrow peaks and in dips. Those at the Fermi level are averaged over about 0.1 eV, so beside a steep edge they take in its tail.", "The rest of the states lies in shells that aren't named, such as most elements' outer s, or in no orbital, as between the atoms. Most metals' empty p shells aren't projected on, so their neighbours' counts and shares take in part of that weight.", "These states are calculated without spin–orbit coupling, which would split Au 5d."], "structure": {"cell": {"a": 4.059, "b": 12.223, "c": 7.783}, "sites": [["Nb", "2a", 0, 0, 0], ["Pd", "4l", 0, 0.5, 0.2377], ["Pd", "8n", 0, 0.1622, 0.2444], ["Au", "2d", 0, 0, 0.5], ["Au", "4i", 0, 0.334, 0], ["Au", "4j", 0, 0.334, 0.5]], "relaxed_in": "r²SCAN", "starting_structure": "a calculated one from the Alexandria database"}, "values": {"filled_shells": {"Nb 4d": {"electrons_per_atom": 3.9, "centre_eV": -3.44, "lower_mark_eV": -6.0, "upper_mark_eV": -0.7}, "Pd 4d": {"electrons_per_atom": 9.3, "centre_eV": -2.76, "lower_mark_eV": -5.3, "upper_mark_eV": -1.1}, "Au 5d": {"electrons_per_atom": 9.7, "centre_eV": -4.37, "lower_mark_eV": -6.0, "upper_mark_eV": -1.8}}, "states_at_the_fermi_level_per_eV_per_atom": 0.31, "mean_states_per_eV_per_atom_in_ranges_from_the_fermi_level": {"−1.5 to 0 eV": 0.93, "−0.3 to 0 eV": 0.37, "0 to 0.3 eV": 0.36, "0 to 1.5 eV": 0.52}, "shares_at_the_fermi_level_percent": {"Pd 4d": 33, "Nb 4d": 20, "Au 5d": 13, "the rest": 33}, "states_at_the_fermi_level_per_eV_per_atom_of_its_element": {"Nb 4d": 0.76, "Pd 4d": 0.21, "Au 5d": 0.1}}, "ground_state": {"method": "r²SCAN", "program": "our DFT code", "energy_above_hull_meV_per_atom": 0, "magnetic_order": "none"}, "notes_on_the_results": {"notes": ["Within 1.5 eV of the Fermi level the density of states, per eV and atom and averaged over about 0.1 eV, is highest (1.63) at −1.25 eV. Within 1.5 eV of the Fermi level it is lowest (0.31) at the Fermi level."]}, "run_times": {"this_property": ["Our DFT code, r²SCAN single point with density of states (12 atoms, 405 k-points, 2,601-point k-mesh for the density of states): 44 s on 16 vCPUs (AMD EPYC)."]}}